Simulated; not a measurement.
{"formula": "FePd2", "space_group": "I4/mmm", "property": "surface energy and work function", "of": {"face": "(1 0 1)", "termination": "half a plane of Fe, with Pd at 0.91 Å beneath it as cut"}, "method": {"name": "r²SCAN on a slab", "program": "dft", "known_error": "In our r²SCAN tests on four faces of Fe and Ni, work functions were 0.25 to 1.0 eV too low, and Fe's mean surface energy matched measurement; other magnets' are untested."}, "notes": ["The slab was started in the crystal's magnetic order, and no other was tried at the face.", "The surface stress is rough: in our test on one face of a metal, it went from 0.8 to 1.9 N/m with the mesh and the thickness.", "The moments are sizes, for each element's outermost atoms, however deep those lie. Each is within a sphere whose radius is about 0.4 of its atom's shortest bond, so a change in that bond at the face changes the value by that alone.", "The cut leaves half of one plane on each side, and a face that ends in a whole plane can have very different values.", "The slab is bare and stoichiometric. A learned potential (PET-OMat) chose its cut and starting positions, from which r²SCAN relaxed it. A reconstruction may have been missed, and no other thickness was tried.", "The remaining notes are on the crystal's structure and ground state.", "r²SCAN can give a metal moments that are too large, or that the real one lacks, and can choose the wrong order."], "structure": {"cell": {"a": 2.745, "c": 11.269}, "sites": [["Fe", "2a", 0, 0, 0], ["Pd", "4e", 0, 0, 0.3418]], "relaxed_in": "r²SCAN", "starting_structure": "a calculated one from the Alexandria database", "slab": {"atoms": 24, "thickness_A": 10.7, "surface_cell": {"a": 2.74, "b": 11.6, "gamma": 90.0}}}, "values": {"surface_energy_J_per_m2": 1.87, "work_function_eV": 4.4, "tensile_surface_stress_averaged_over_directions_N_per_m": 1.8, "outer_atoms_move_out_from_slab_middle_A": {"Fe": -0.27}, "moment_within_spheres_of_topmost_atoms_μB": {"Fe": 3.31, "Pd": 0.34}, "their_moment_within_spheres_in_the_crystal_μB": {"Fe": 3.35, "Pd": 0.33}}, "ground_state": {"method": "r²SCAN", "program": "dft", "energy_above_hull_meV_per_atom": 0, "magnetic_order": "ferromagnetic"}, "notes_on_the_results": {"notes": ["The cut breaks 25.1 Fe–Pd (2.64 Å), 25.1 Pd–Pd (2.74 to 2.84 Å) and 6.3 Fe–Fe (2.74 Å) bonds per nm², for the two new faces together.", "Another cut of this face gives 1.87 J/m², as the mean of its two sides."]}, "run_times": {"this_property": ["The learned potential PET-OMat, first guess at the structure, which DFT may not use (3 atoms): 9 s on 4 vCPUs (AMD EPYC).", "The learned potential PET-OMat, screening and relaxations of candidate slabs, 3 runs (at most 96 atoms): from 29 s (1 face) to 84 s (13 faces) on 16 vCPUs, summing to 2.5 min.", "r²SCAN relaxation in a fixed cell, 4 runs (spin-polarised, cell with vacuum): from 15 s (9 atoms, 196 k-points, 4 steps) to 1.9 min (24 atoms, 56 k-points, 6 steps) on 16 vCPUs, summing to 4.3 min.", "r²SCAN single point, 4 runs (spin-polarised): from 46 s (9 atoms, 400 k-points, cell with vacuum) to 1.7 min (3 atoms, 4,800 k-points) on 4 vCPUs (AMD EPYC), summing to 5.3 min.", "r²SCAN single point, 4 runs (spin-polarised): from 40 s (6 atoms, 2,500 k-points) to 76 s (12 atoms, 200 k-points, cell with vacuum) on 16 vCPUs (AMD EPYC), summing to 4.1 min.", "Together these used 3.3 vCPU-hours.", "These runs were for 4 cuts of its faces together."]}}